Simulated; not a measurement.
{"material": "amorphous SiO₂/largely crystalline HfO₂ with an oxide layer of 75% In and 25% Ta", "family": "dipole layers between amorphous silica and largely crystalline hafnia", "design": {"dopant": "Ta", "codopant": "In", "share": 75}, "added_cations_1e14_per_cm2": {"In": 5.44, "Ta": 1.81}, "method": "Learned potentials made this structure. NEP89 quenched the two films, and PET-MAD relaxed them, and then, with every mass set to 25 u, melted the middle of the stack at 5000 K, held it at 3200 K for 4.5 ps, cooled it to 1400 K in 9 ps and then to 100 K, and relaxed it. r²SCAN at 500 eV (PAW, Γ point, dipole correction) then relaxed it for up to 12 steps, towards 0.12 eV/Å. Atoms tagged 0 stayed where the potentials put them, and those tagged 2 moved as one body. The undoped stacks' and crystalline oxides' values were calculated beforehand in the DFT code, with the same PAW files. A threshold shift is the vacuum step of a blank, which is the same stack with a layer of HfO₂, less this stack's.", "check_against_measurements": "This method missed its check: for six elements, differences between mean shifts were 0.32 V off, where 0.25 was allowed and predicting no change gives 0.44. That supports a large change's direction, and not its size. The other quantities are unchecked. No measured shift was compared for In.", "limits": "There is no silicon channel, gate metal or fixed charge, and the layer was put at the interface by hand. The potentials have no explicit long-range electrostatics. PET-MAD's energies favour large dipoles more than r²SCAN's do, so it probably exaggerates differences between layers. The slab's free faces can set its gap. The melt's height is fixed by an assumed volume for each oxide, which the added thickness mostly repeats.", "note": "This is one small glass. Its step scatters from glass to glass by 0.6 to 1.2 V, depending on the layer, so only the mean of many is a prediction. A state's shares are as the DFT code divides it among the atoms, and another division would give other shares.", "zero_of_the_shifts": "The blank only adds HfO₂ to HfO₂, which should shift nothing, yet its vacuum step lies 0.26 ± 0.05 V from that of the stack with no layer, for an unknown cause. So the zero of these shifts is unsure by about that much, and those from the blank were mostly more negative than the measured ones. This layer's mean shift is negative from the blank and positive from the stack with no layer, so the calculation doesn't show which way it moves a threshold.", "threshold_shift_of_all_cells_V": {"mean": -0.159, "standard_error": 0.066, "cells": 127, "mean_from_the_stack_with_no_layer": 0.106}, "r2SCAN": {"vacuum_step_hafnia_less_silica_eV": -0.584, "slab_gap_eV": 2.936, "highest_filled_state_shares": {"O": 0.95, "Si": 0.0, "Hf": 0.04, "In": 0.01, "Ta": 0.0}, "lowest_empty_state_shares": {"O": 0.53, "Si": 0.01, "Hf": 0.04, "In": 0.39, "Ta": 0.03}, "threshold_shift_V": -1.246, "largest_force_left_eV_per_angstrom": 0.049, "dopants": {"In": {"effective_coordination_number": 4.85, "oxygen_bond_angstrom": 2.118, "share_of_its_oxygens_on_Si": 0.27, "share_of_its_oxygens_on_Hf": 0.64}, "Ta": {"effective_coordination_number": 5.15, "oxygen_bond_angstrom": 1.955, "share_of_its_oxygens_on_Si": 0.0, "share_of_its_oxygens_on_Hf": 0.75}}, "Si_O_Si_bridges": 44, "oxygens_on_one_Si": 8, "O_O_bonds": 0}, "structure_from_the_learned_potentials": {"cell_angstrom": [10.5, 10.5, 29.0], "elements": "O O Si O O Si O O O O Si Si O Si O O Si Si Si O Si O O O Si Si O O O O Si Si O O O O Si O O O O O Si O Si Si O Si O O O O Si O O O O O O O O Si O Si Si Si O O Si O O O O O Hf O O O O O O Hf Hf Hf Hf O Hf Hf O O O O O O O Hf O Hf O O O O O O Hf O Hf Hf O O Hf O Hf O O O O O Hf Hf Hf O O Hf O O O Hf O O O Hf Hf O O Hf O O O O Hf Hf O O In O O O O In Ta In O O O In O O Ta In O In O O O O", "tags": "1001110011011110011100101001010001101000000101000011000101100111111101012112212121111221111122222121122112221122212211111111222211122122121122221111111111111111111111", "positions_angstrom": [[7.995, 5.464, 13.631], [4.109, 6.675, 7.253], [1.584, 4.051, 7.776], [9.112, 9.698, 11.853], [6.179, 6.608, 11.062], [2.484, 5.051, 10.695], [2.352, 7.379, 5.499], [8.678, 5.124, 7.393], [2.885, 2.188, 9.816], [8.802, 3.637, 9.499], [1.629, 8.667, 6.22], [8.561, 6.902, 13.29], [2.036, 1.228, 12.214], [1.532, 8.958, 9.343], [6.816, 0.668, 11.508], [1.655, 8.47, 7.846], [7.398, 9.168, 8.309], [5.949, 7.55, 12.378], [8.188, 0.036, 10.855], [2.565, 3.799, 11.74], [3.836, 0.393, 6.078], [2.869, 3.189, 7.308], [3.08, 8.178, 13.083], [0.127, 3.354, 7.612], [2.196, 7.767, 11.86], [7.943, 5.652, 6.029], [7.91, 9.407, 5.209], [0.034, 8.583, 9.881], [6.96, 10.434, 7.389], [2.598, 8.327, 10.393], [5.672, 6.67, 7.672], [6.789, 10.482, 5.768], [5.194, 10.15, 5.528], [1.923, 0.012, 9.277], [5.309, 8.99, 11.942], [5.534, 3.272, 6.434], [9.971, 8.417, 11.386], [0.074, 8.82, 5.732], [6.182, 8.06, 8.368], [6.534, 6.389, 6.341], [7.602, 4.289, 5.156], [2.514, 9.981, 5.826], [3.943, 3.288, 6.078], [4.521, 0.208, 10.172], [9.007, 8.393, 5.935], [5.247, 0.035, 11.593], [3.984, 0.674, 7.683], [2.973, 6.073, 6.247], [8.116, 2.613, 7.059], [3.692, 1.853, 5.324], [0.388, 2.724, 10.85], [1.711, 4.588, 9.346], [9.042, 3.619, 7.907], [3.614, 4.779, 5.424], [7.008, 1.477, 5.123], [3.94, 5.586, 10.303], [8.846, 6.849, 5.382], [1.787, 6.226, 11.59], [7.346, 7.971, 13.064], [8.65, 8.45, 7.533], [5.913, 5.393, 8.64], [3.354, 0.777, 9.182], [8.998, 1.161, 10.084], [9.306, 2.655, 10.682], [1.941, 2.406, 11.15], [5.536, 5.351, 10.246], [0.807, 8.574, 12.334], [5.9, 3.935, 10.945], [7.038, 2.917, 5.893], [7.654, 9.437, 9.836], [1.665, 5.462, 6.998], [4.848, 1.166, 12.71], [0.498, 5.95, 23.87], [4.794, 9.165, 15.626], [8.06, 4.088, 19.765], [8.138, 7.692, 21.861], [5.418, 0.696, 22.056], [6.034, 0.011, 19.106], [8.182, 2.44, 23.816], [4.063, 9.468, 20.302], [0.493, 2.45, 23.875], [0.012, 2.239, 18.468], [8.414, 7.601, 19.7], [5.657, 5.888, 17.772], [3.679, 7.776, 14.951], [0.491, 9.453, 23.877], [6.89, 4.191, 23.443], [3.239, 7.78, 19.56], [9.031, 9.437, 20.201], [1.237, 3.843, 19.101], [3.965, 4.556, 18.012], [4.149, 5.973, 20.227], [8.138, 4.189, 21.858], [8.182, 9.437, 23.822], [5.417, 4.196, 22.053], [1.64, 7.702, 23.448], [0.168, 0.698, 22.059], [7.733, 0.763, 19.773], [2.888, 7.707, 21.861], [9.429, 2.382, 20.24], [5.126, 6.753, 13.514], [8.138, 0.688, 21.863], [5.417, 7.699, 22.055], [3.921, 2.463, 20.098], [1.482, 10.214, 16.903], [0.166, 7.701, 22.061], [4.302, 2.447, 22.342], [6.889, 7.692, 23.446], [4.14, 5.989, 15.762], [9.503, 5.831, 20.211], [1.638, 0.701, 23.451], [8.187, 5.936, 23.816], [9.553, 2.446, 22.345], [6.86, 2.583, 19.654], [5.741, 2.444, 23.87], [2.934, 9.452, 23.821], [9.506, 0.175, 14.371], [1.003, 5.203, 16.686], [3.074, 4.274, 19.756], [5.792, 9.384, 17.359], [6.478, 2.736, 12.365], [4.546, 0.814, 17.322], [1.88, 8.234, 15.704], [3.724, 0.641, 19.184], [2.889, 4.199, 21.857], [2.939, 5.951, 23.811], [2.936, 2.454, 23.819], [9.555, 5.945, 22.344], [6.209, 4.279, 16.672], [3.542, 2.766, 15.417], [6.988, 5.734, 19.276], [9.551, 9.448, 22.348], [6.887, 0.691, 23.448], [8.839, 0.985, 18.143], [5.745, 5.945, 23.867], [4.306, 5.948, 22.339], [2.0, 0.152, 15.028], [0.167, 4.196, 22.059], [4.654, 7.681, 18.101], [9.392, 4.051, 18.174], [1.643, 4.199, 23.445], [4.301, 9.448, 22.346], [5.74, 9.444, 23.874], [2.888, 0.705, 21.864], [8.541, 7.914, 16.406], [0.116, 1.593, 16.543], [1.726, 6.397, 19.218], [10.158, 9.477, 16.637], [7.499, 9.758, 16.292], [3.068, 1.452, 13.922], [0.254, 5.542, 18.352], [5.542, 2.412, 16.184], [7.456, 1.822, 15.681], [9.479, 7.551, 14.503], [8.429, 2.835, 12.015], [6.248, 5.359, 14.763], [2.57, 9.298, 18.329], [5.844, 3.44, 14.019], [8.87, 0.685, 16.03], [2.849, 4.489, 16.24], [9.352, 7.007, 11.834], [0.447, 9.16, 14.395], [9.611, 7.044, 18.005], [1.774, 1.159, 18.519], [6.753, 6.8, 16.261], [7.225, 8.254, 18.347]]}, "structure_after_r2SCAN": {"cell_angstrom": [10.5, 10.5, 29.0], "elements": "O O Si O O Si O O O O Si Si O Si O O Si Si Si O Si O O O Si Si O O O O Si Si O O O O Si O O O O O Si O Si Si O Si O O O O Si O O O O O O O O Si O Si Si Si O O Si O O O O O Hf O O O O O O Hf Hf Hf Hf O Hf Hf O O O O O O O Hf O Hf O O O O O O Hf O Hf Hf O O Hf O Hf O O O O O Hf Hf Hf O O Hf O O O Hf O O O Hf Hf O O Hf O O O O Hf Hf O O In O O O O In Ta In O O O In O O Ta In O In O O O O", "tags": "1001110011011110011100101001010001101000000101000011000101100111111101012112212121111221111122222121122112221122212211111111222211122122121122221111111111111111111111", "positions_angstrom": [[8.167, 5.362, 13.551], [4.109, 6.675, 7.253], [1.584, 4.051, 7.776], [9.229, 9.718, 11.842], [6.271, 6.586, 11.039], [2.514, 4.995, 10.694], [2.352, 7.379, 5.499], [8.678, 5.124, 7.393], [3.047, 2.122, 9.917], [8.863, 3.606, 9.504], [1.629, 8.667, 6.22], [8.734, 6.814, 13.276], [2.111, 1.203, 12.319], [1.624, 8.924, 9.361], [6.915, 0.594, 11.48], [1.655, 8.47, 7.846], [7.398, 9.168, 8.309], [6.113, 7.47, 12.401], [8.288, -0.012, 10.812], [2.566, 3.769, 11.76], [3.836, 0.393, 6.078], [2.869, 3.189, 7.308], [3.188, 7.892, 13.11], [0.127, 3.354, 7.612], [2.298, 7.666, 11.844], [7.943, 5.652, 6.029], [7.91, 9.407, 5.209], [0.13, 8.592, 9.907], [6.96, 10.434, 7.389], [2.704, 8.26, 10.384], [5.672, 6.67, 7.672], [6.789, 10.482, 5.768], [5.194, 10.15, 5.528], [2.02, -0.023, 9.336], [5.423, 8.916, 12.026], [5.534, 3.272, 6.434], [10.101, 8.431, 11.42], [0.074, 8.82, 5.732], [6.182, 8.06, 8.368], [6.534, 6.389, 6.341], [7.602, 4.289, 5.156], [2.514, 9.981, 5.826], [3.943, 3.288, 6.078], [4.647, 0.082, 10.142], [9.007, 8.393, 5.935], [5.362, -0.061, 11.581], [3.984, 0.674, 7.683], [2.973, 6.073, 6.247], [8.116, 2.613, 7.059], [3.692, 1.853, 5.324], [0.486, 2.569, 10.777], [1.759, 4.532, 9.342], [9.042, 3.619, 7.907], [3.614, 4.779, 5.424], [7.008, 1.477, 5.123], [3.987, 5.537, 10.367], [8.846, 6.849, 5.382], [1.766, 6.177, 11.519], [7.518, 7.894, 13.07], [8.65, 8.45, 7.533], [5.913, 5.393, 8.64], [3.456, 0.724, 9.223], [9.04, 1.105, 9.972], [9.4, 2.568, 10.627], [2.027, 2.334, 11.205], [5.587, 5.33, 10.258], [0.966, 8.562, 12.332], [5.984, 3.914, 10.933], [7.038, 2.917, 5.893], [7.712, 9.374, 9.835], [1.665, 5.462, 6.998], [4.937, 1.084, 12.664], [0.944, 5.544, 23.939], [5.104, 8.809, 15.72], [8.507, 3.685, 19.846], [8.585, 7.285, 21.93], [5.864, 0.29, 22.125], [6.434, -0.366, 19.178], [8.629, 2.033, 23.884], [4.484, 9.064, 20.37], [0.939, 2.044, 23.944], [0.445, 1.855, 18.546], [8.836, 7.21, 19.766], [6.094, 5.547, 17.885], [3.96, 7.497, 14.966], [0.937, 9.047, 23.945], [7.337, 3.785, 23.512], [3.648, 7.394, 19.634], [9.47, 9.031, 20.267], [1.685, 3.455, 19.127], [4.383, 4.208, 18.068], [4.595, 5.581, 20.284], [8.585, 3.782, 21.926], [8.629, 9.03, 23.89], [5.864, 3.79, 22.122], [2.087, 7.295, 23.516], [0.614, 0.292, 22.128], [8.145, 0.358, 19.846], [3.335, 7.301, 21.929], [9.872, 1.983, 20.314], [5.356, 6.602, 13.527], [8.585, 0.282, 21.932], [5.864, 7.293, 22.124], [4.344, 2.078, 20.159], [1.873, 9.833, 16.978], [0.612, 7.294, 22.129], [4.749, 2.04, 22.411], [7.335, 7.285, 23.515], [4.469, 5.724, 15.769], [9.951, 5.434, 20.276], [2.085, 0.295, 23.519], [8.634, 5.529, 23.885], [10.0, 2.039, 22.413], [7.306, 2.189, 19.732], [6.188, 2.038, 23.939], [3.38, 9.046, 23.889], [9.851, -0.106, 14.462], [1.382, 4.876, 16.747], [3.505, 3.892, 19.824], [6.168, 9.017, 17.426], [6.573, 2.65, 12.297], [4.935, 0.458, 17.414], [2.173, 7.907, 15.782], [4.128, 0.25, 19.286], [3.336, 3.793, 21.926], [3.385, 5.545, 23.88], [3.382, 2.048, 23.888], [10.002, 5.539, 22.413], [6.559, 3.988, 16.68], [3.888, 2.458, 15.501], [7.435, 5.333, 19.352], [9.998, 9.042, 22.416], [7.334, 0.285, 23.516], [9.249, 0.598, 18.22], [6.192, 5.538, 23.936], [4.752, 5.542, 22.407], [2.37, -0.19, 15.076], [0.614, 3.79, 22.128], [5.066, 7.308, 18.188], [9.818, 3.662, 18.25], [2.09, 3.792, 23.514], [4.748, 9.042, 22.414], [6.187, 9.038, 23.942], [3.335, 0.299, 21.932], [8.931, 7.59, 16.494], [0.509, 1.239, 16.62], [2.147, 5.992, 19.313], [10.51, 9.143, 16.703], [7.857, 9.429, 16.372], [3.234, 1.257, 13.985], [0.663, 5.163, 18.432], [5.88, 2.094, 16.296], [7.802, 1.523, 15.81], [9.707, 7.357, 14.489], [8.531, 2.711, 11.968], [6.515, 5.158, 14.802], [2.96, 8.896, 18.395], [6.132, 3.256, 14.024], [9.218, 0.379, 16.125], [3.238, 4.204, 16.321], [9.496, 7.006, 11.819], [0.774, 8.869, 14.472], [10.013, 6.66, 18.058], [2.172, 0.751, 18.606], [7.122, 6.503, 16.345], [7.626, 7.883, 18.442]]}, "run_times": ["melt and quench of 2 cells with the learned potential PET-MAD, 64 runs (166 atoms): 2,047 to 6,101 s each on 4 vCPUs (AMD EPYC, Intel Xeon).", "r²SCAN relaxation, 128 runs (166 atoms): 127 to 1,337 s each on 16 vCPUs (AMD EPYC, Intel Xeon).", "HSE06 single point, 4 runs (166 atoms): 655 to 1,292 s each on 16 vCPUs (AMD EPYC, Intel Xeon)."]}